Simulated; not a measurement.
{"formula": "MnN", "space_group": "Fm-3m", "property": "altermagnetism and spin splitting", "method": {"name": "r²SCAN", "program": "dft", "known_error": "Its classing of a given order agreed with a second analysis for all 137 antiferromagnets in our tests, so it is as sure as the calculated order and structure."}, "notes": ["The remaining notes are on the crystal's structure and ground state.", "r²SCAN can give a metal moments that are too large, or that the real one lacks, and can choose the wrong order.", "r²SCAN's large moments on Mn made several metals' volumes over 5% too large in our tests."], "caution": "The crystal's structure or ground state is in some doubt; see the notes after the results.", "structure": {"cell": {"a": 4.188}, "sites": [["Mn", "4a", 0, 0, 0], ["N", "4b", 0.5, 0.5, 0.5]], "relaxed_in": "r²SCAN", "starting_structure": "a calculated one from the Materials Project"}, "values": {"is_altermagnet": false, "largest_spin_moment_within_a_sphere_μB": 3.3}, "measured": ["Measured on MnN (θ, tetragonally distorted rocksalt, I4/mmm): ordered moment 3.3 μB (for Mn, 298 K, neutron powder diffraction).", "Measured on MnN (theta-MnN, tetragonally distorted NaCl type, I4/mmm): ordered moment 3.3 μB (for Mn, 300 K, neutron powder diffraction)."], "ground_state": {"method": "r²SCAN", "program": "dft", "energy_above_hull_meV_per_atom": 0, "magnetic_order": "antiferromagnetic"}, "notes_on_the_results": {"notes": ["In the calculated order, spins are opposed in 2/3 of the Mn–Mn pairs at 2.96 Å and in none at 4.19 Å. The real crystal's pattern can be another.", "It isn't an altermagnet, since a translation takes one spin's atoms to the other's, which makes the two spins' bands the same at every k-point. None of the orders that were searched is one.", "The remaining notes are on the crystal's structure and ground state.", "In its magnetic order, a distortion strains the crystal by up to 1.0%, which is averaged out in the structure that is given."]}}